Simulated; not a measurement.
{"formula": "RbGe3As3", "space_group": "Pnma", "property": "point defect", "of": {"defect": "S on As's site", "site": ["As", "4c", 0.1156, 0.25, 0.4164]}, "method": {"name": "HSE06 supercell at one k-point, with the atoms held where r²SCAN+rVV10 left them after a search in PBEsol, and corrected for its size", "program": "VASP 6.6.1, with our DFT code for the band gap and the permittivities, and pydefect 0.10.1 for the correction"}, "notes": ["Charges from +1 to −1 were calculated, in a supercell of 84 atoms whose images lie 10.0 Å apart. There, at one mean-value k-point, away from Γ, VASP relaxed 13 defect structures with PBEsol, and then, with r²SCAN+rVV10, the best at each charge that the defect held. A relaxation stops, often at its first step in the second functional, once it is predicted to gain under 4 meV more in the first or 8 meV in the second, and that gain is counted. One that runs out of steps may have up to 50 meV left. The size correction (after Kumagai and Oba) uses a static permittivity of 9.3 to 14.5 by axis. Of three sites it is on the one that is lowest at a charge of +1, by 0.39 and 0.45 eV in PBEsol. Its other charges were started only there, and on another site its levels may differ.", "Only the nearest neighbours are listed, so longer bonds may be left out."], "caution": "The crystal's structure or ground state is in some doubt; see the notes after the results.", "structure": {"cell": {"a": 9.999, "b": 3.823, "c": 19.118}, "sites": [["Rb", "4c", 0.2265, 0.25, 0.0424], ["Ge", "4c", 0.0181, 0.25, 0.6336], ["Ge", "4c", 0.311, 0.25, 0.342], ["Ge", "4c", 0.4117, 0.25, 0.7446], ["As", "4c", 0.0409, 0.25, 0.8663], ["As", "4c", 0.1156, 0.25, 0.4164], ["As", "4c", 0.2406, 0.25, 0.2209]], "relaxed_in": "r²SCAN+rVV10", "starting_structure": "a calculated one from the Materials Project"}, "values": {"host_band_gap_eV": 1.22, "stable_charges": [1, -1], "transition_levels": [{"charges": "+1/-1", "above_valence_band_eV": 0.85, "below_conduction_band_eV": 0.37}]}, "ground_state": {"method": "r²SCAN+rVV10", "program": "our DFT code", "energy_above_hull_meV_per_atom": 0, "magnetic_order": "none"}, "notes_on_the_results": {"notes": ["VASP then ran HSE06 on three of the defect's structures and on the perfect cell, with the atoms held. Those are the states that were stable in r²SCAN or might become so, and the hybrid hasn't tested any other charge. The valence-band top is the perfect cell's highest level, moved by r²SCAN's step from its k-point to the true top, and the gap of 1.2 eV is HSE06's by our DFT code.", "As the Fermi level rises through the gap, the defect's charge goes from +1 to −1. (+1/−1) lies 0.85 eV above the valence-band top and 0.37 eV below the conduction-band bottom. It takes more than one electron at once (negative U), and there the charge 0 lies 0.21 eV higher.", "Counting from the valence-band top, the study from r²SCAN+rVV10's energies, in the same gap, has (+1/−1) at 0.73 eV.", "At a charge of +1, it has 3 Ge at 2.31 to 2.53 Å, where As had 3 Ge at 2.42 to 2.52 Å. At a charge of −1, it has 2 Ge at 2.38 Å, where As had 3 Ge at 2.42 to 2.52 Å (of which 1 Ge is now 2.97 Å away), and lies 0.8 Å off the site.", "The remaining notes are on the crystal's structure and ground state.", "At its size, the gap in r²SCAN+rVV10 is typically 20 to 40% too narrow, by our tests, and can be under half the real one."], "on_the_method": {"known_error": "Twenty donors' levels were 0.13 eV from measured ones on average, but the eight deeper than 0.1 eV were 0.3 off and the worst 1.2."}}, "run_times": {"this_property": ["Our DFT code, r²SCAN single point (28 atoms, 12 k-points): 31 s on 4 vCPUs (Intel Xeon Platinum 8488C).", "Our DFT code, r²SCAN single point (28 atoms, 72 k-points): 12 s on 16 vCPUs (AMD EPYC).", "Our DFT code, r²SCAN single point with band energies, 2 runs (28 atoms): 16 s (32 k-points, bands at 4 k-points) and 25 s (12 k-points, bands at 46 k-points) on 16 vCPUs (AMD EPYC).", "Our DFT code, r²SCAN single point with band energies, 2 runs (28 atoms, 12 k-points): 27 s (bands at 15 k-points) and 34 s (bands at 7 k-points) on 4 vCPUs (Intel Xeon 6975P-C).", "Our DFT code, HSE06 single point with band energies (28 atoms, 18 k-points, bands at 4 k-points): 6.1 min on 32 vCPUs (AMD EPYC).", "Our DFT code, r²SCAN DFPT Γ-point phonons, permittivity and Born charges with their ground state (28 atoms, 32 k-points, 216-point k-mesh for the density and further k-points of its own for the field's response): 5.0 min on 32 vCPUs (AMD EPYC).", "pydefect, finite-size charge corrections, 14 runs: 2 to 4 s each on 4 vCPUs, summing to 42 s.", "Its runs, timed or not, include those on the perfect crystal, and the semilocal search for the defect's structures."]}}